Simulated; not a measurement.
{"formula": "VMoO5", "space_group": "P4/n", "property": "relaxed structure and ground state", "method": {"name": "revPBE+D3", "program": "dft", "in_general": "The crystal is relaxed with density functional theory in a plane-wave PAW code, using revPBE+D3, with spin. That is revPBE, a GGA functional, with the D3(BJ) correction for dispersion forces. DFT starts from a learned potential's guess (PET-MAD or PET-OMat) where that lies near the starting structure, and from the starting structure too where the guess goes far. A few collinear magnetic orders are tried wherever a moment survives, and the relaxation keeps the starting symmetry unless such an order lowers it. All this is at 0 K, for perfectly ordered crystals, without zero-point energy, spin–orbit coupling or a Hubbard U."}, "caution": "Some of these results are doubtful; see the notes after them.", "structure": {"origin_choice": 2, "cell": {"a": 6.548, "c": 4.345}, "sites": [["V", "2c", 0.25, 0.25, 0.3441], ["Mo", "2a", 0.25, 0.75, 0], ["O", "2c", 0.25, 0.25, 0.7131], ["O", "8g", 0.0349, 0.7011, 0.7616]], "relaxed_in": "revPBE+D3", "starting_structure": "a measured one from the Crystallography Open Database", "before_relaxation": {"space_group": "P4/n", "origin_choice": 2, "cell": {"a": 6.608, "c": 4.265}, "sites": [["V", "2c", 0.25, 0.25, 0.3395], ["Mo", "2a", 0.25, 0.75, 0], ["O", "2c", 0.25, 0.25, 0.7327], ["O", "8g", 0.0377, 0.7034, 0.7597]]}}, "values": {"volume_Å3_per_atom": 13.31, "density_g_per_cm3": 4.04, "formation_energy_eV_per_atom": -2.001, "band_gap_eV": 0.75, "least_direct_gap_eV": 0.75, "magnetic_order": "antiferromagnetic", "net_spin_moment_μB_per_formula_unit": 0.0, "largest_atomic_spin_moment_μB": 0.52}, "measured": ["Measured at an unlisted temperature: a = 6.608 Å and c = 4.265 Å (Acta Chemica Scandinavica 20, 722, 1966; COD 1535988). The relaxed volume is the same. In the measured cell, the relaxed fractional coordinates put every atom within 0.09 Å of its measured place."], "notes_on_the_results": {"notes": ["Relaxed VMoO₅: space group P4/n, 14 atoms in the primitive cell, 13.31 Å³ per atom, 4.04 g/cm³", "Neighbours: V has 5 O (1 at 1.60 and 4 at 1.95 Å) [VO₅ square pyramid]. Mo has 4 O at 1.78 Å [MoO₄ tetrahedron]. O1 has 1 V at 1.60 Å. O2 has 1 Mo at 1.78 Å and 1 V at 1.95 Å (Mo–O–V 150°). The shortest V–Mo distance is 3.60 Å.", "The strongest bonds, judged by their lengths, form layers, and the shortest contact between those is V–O at 2.74 Å. The longer bonds between the layers would make it count as three-dimensional if all were about 0.1 Å shorter, so calling it layered says little about how firmly the layers hold.", "DFT ends in this structure both from the starting structure and from a learned potential's guess.", "Formation energy: −2.001 eV per atom, from bcc V (space group Im-3m), bcc Mo (space group Im-3m) and O₂ molecules.", "D3's coefficients for Mo aren't steady in this crystal. As its lengths go from 85% to 102%, their change moves D3's energy by 76 meV per atom, by the program s-dftd3. In our tests of HSE06+D3, crystals in which it moved by over 8 meV per atom typically came out 2% larger in volume than in r²SCAN+rVV10, and others 3% smaller. So this cell and its energy may be false.", "Magnetism: antiferromagnetic, with no net moment. Spins are parallel out to 4.35 Å, and opposed in all of the V–V pairs at 4.82 Å and in all at 5.51 Å. The spins form alternating (100) layers, 3.3 Å apart. The moments within atomic spheres, whose radii are about 0.4 of each atom's shortest bond and so grow with it, are V ±0.52, O1 ±0.07 μB.", "This is the lowest state found from 11 collinear starts. On the structure relaxed from parallel spins, rougher runs with fewer k-points give the states these energies in meV per V, by the share of V–V pairs that are opposed: all at 4.33 Å and none at 4.81 Å, −35; this order (none at 4.33 Å and all at 4.81 Å), −35; all at 4.33 Å and half at 4.81 Å, −17.5; none at 4.33 Å and half at 4.81 Å, −17.4; parallel, 0. With each relaxed and with the full k-points, this state lies 41 meV per V below parallel spins. The order that is lowest in the list has no final run to set against this one, so the pattern of the opposed spins is in doubt. The list leaves out further states, from +0.1 up. In the list, the state at 0 is a metal.", "Band gap (revPBE+D3): 0.75 eV, direct, at M."], "on_the_method": {"caveats": ["The order that is lowest in the list has no final run to set against this one, so the pattern of the opposed spins is in doubt.", "D3's coefficients for Mo aren't steady in this crystal. As its lengths go from 85% to 102%, their change moves D3's energy by 76 meV per atom, by the program s-dftd3. In our tests of HSE06+D3, crystals in which it moved by over 8 meV per atom typically came out 2% larger in volume than in r²SCAN+rVV10, and others 3% smaller. So this cell and its energy may be false.", "D3's coefficients change steeply with this crystal's size, which may have given it a false cell, energy, modulus or magnetic order."]}}, "run_times": {"this_calculation": ["revPBE+D3 single point, 10 runs: from 5 s (14 atoms, 48 k-points, spin-polarised) to 28 s (14 atoms, 128 k-points, spin-polarised, light settings) on 4 vCPUs, summing to 2.8 min.", "revPBE+D3 single point, 3 runs (28 atoms, spin-polarised, light settings): from 6 s (64 k-points) to 10 s (4×4×4 k-mesh) on 16 vCPUs (AMD EPYC), summing to 26 s.", "revPBE+D3 relaxation, 6 runs (14 atoms): from 7 s (192 k-points, spin-polarised, 3 steps) to 17 s (128 k-points, spin-polarised, 8 steps) on 16 vCPUs (AMD EPYC), summing to 74 s.", "revPBE+D3 relaxation, 2 runs (14 atoms, spin-polarised): 6 s (72 k-points, 2 steps) and 34 s (48 k-points, 6 steps) on 4 vCPUs.", "revPBE+D3 single point with band energies (14 atoms, 192 k-points, bands at 104 k-points, spin-polarised): 17 s on 16 vCPUs (AMD EPYC).", "revPBE+D3 single point with band energies (14 atoms, 192 k-points, bands at 4 k-points, spin-polarised): 29 s on 4 vCPUs (Intel Xeon).", "s-dftd3, D3 dispersion energies at several volumes (14 atoms): 1 s on 4 vCPUs (Intel Xeon).", "Together these used 47 vCPU-minutes."]}}